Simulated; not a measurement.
{"fragment": "Cl", "formula": "Cl", "covered_by": "Cl*, 11 in the cell, or 9.9 a nm²", "face": "CoSi₂(111)", "about": "Part of a network of reactions for the thermal atomic layer deposition of CoSi2 on itself. The slab was cut from the crystal at rev-vdW-DF2's lattice (a = 5.349 Å), and is 10.7 Å thick, with its lowest 50% of atoms held and Si outermost. In rev-vdW-DF2 it had the lowest surface energy of 18 endings of 9 low-index faces that aren't polar, each in its smallest cell, at chemical potentials midway between those of the film's equilibria with its two neighbouring solids. In rev-vdW-DF2's tests of this slab with Cl, CO and an adatom, a finer k-mesh than the energies' moved an energy of adsorption by up to 0.02 eV (1.6%), a wider cell (where the site was the same) by 0.01 eV (1.2%), and more held layers by 0.09 eV (7.5%), where the percentages are of those energies' mean size.", "method": "Plane-wave PAW DFT in our DFT code. rev-vdW-DF2 made the structures and vibrations, from starts that learned potentials proposed, and r²SCAN+rVV10, optB88-vdW and RPBE are single points on those structures. optB88-vdW is close kin to rev-vdW-DF2, so their agreement shows little. RPBE has no dispersion, so it binds large fragments too weakly, to the slab and to each other. A star marks what is adsorbed. Energies are electronic, with no zero-point energy unless they say so. PET-MAD ran with D3 dispersion. The slab is Co36Si72, with its lowest 54 atoms held, in a cell of 1.12 nm² by 27.5 Å, with a dipole correction. Its k-mesh is 2×2 shifted for structures and 3×3 shifted for energies, which are extrapolated from a Gaussian smearing of 0.2 eV. Each energy had a search for lower electronic states. rev-vdW-DF2's also tested for a magnet, and the other methods have spin only where it found one. In a bond or a structure the slab's atoms are marked (s) and the layer's (l), and z is from the slab's highest atom under the layer alone. Atoms count as bonded within 1.22 times the sum of their covalent radii plus 0.1 Å, and hollows of different stacking aren't told apart. Wavenumbers are with the slab held still, so by the reduced mass the stretch of a bond to one of its atoms is too low, by up to about half where that atom is much the lighter. The layer is held still too, so the stretch of a heavy atom's bond to one of its light atoms can be several times too low. The layer's copies are spectators, and whatever the equation names is added to them. Every structure has that same count, which stay whole on the slab but are arranged anew, and its energy is taken against the layer alone, as its own search arranged it, which needn't be the lowest way. What is added can squeeze the spectators into the rest of a small cell, which can cost more than on a wide face at this coverage. Only a metal atom that is added, bare or in a complex, may bond to spectators, and not if one of its ligands is their like. Any other bond to one counts as another species, and so as another step. Whether such a layer would form, or last at a process's temperature, isn't tested here.", "the_layer_alone_in_rev-vdW-DF2": {"copies_by_their_bonds": {"Cl to 1 Si": 9, "Cl to 1 Co and 1 Si": 2}, "it_rebuilds_the_face": "It moves atoms of the slab by up to about 1.5 Å."}, "known_errors": ["Against 9 binding energies of H, O and small molecules on Ru, Rh and Ir, derived from measurements, the mean absolute error was 0.33 eV (29% of the mean size) in rev-vdW-DF2, 0.49 (43%) in r²SCAN+rVV10, 0.33 (29%) in optB88-vdW and 0.29 (25%) in RPBE. In rev-vdW-DF2, all of them were too strong. RPBE's error is mostly that of NH₃ and two alkanes, which it binds too weakly or not at all. In rev-vdW-DF2, 7 differences between them of over 0.2 eV (0.61 on average) were 25% off, and 100% had the right sign. So rev-vdW-DF2 missed our pass mark (0.2 eV and 25%, with differences under 50% off and 85% right in sign). Trends between faces are barely tested. No measured case had a halogen, a precursor or a large ligand, or was on Mo or a compound.", "That check is of clean faces. Among spectators only two values were checked, water's binding among O on Ru and CO's barrier to burning among O on Rh (with 0.44 of a layer, against the measured 0.5), and the mean absolute error was 0.18 eV (20% of the mean size) in rev-vdW-DF2, 0.33 (37%) in r²SCAN+rVV10, 0.18 (21%) in optB88-vdW and 0.27 (30%) in RPBE. These are too few for a pass.", "A lower arrangement may exist. A fragment that is no step's reactant has seldom had such a start.", "Of 161 random states and tops on covered faces, a search twice as long from another seed found one lower by over 0.1 eV for 29 (18%), by 1.12 eV at most, and only a higher one for 25. It found one for 1 of the 2 that had none.", "In 14 random cases with no spin in the narrower cells, VASP's r²SCAN+rVV10 gave the saddles' heights over their two ends within 0.008 eV of this program's on average (1.0% of their mean size), and 0.04 eV at worst."], "search": "The learned potential PET-MAD relaxed 121 starts, and then 64 changes to the lowest. Some were set aside, as a spectator rose out of contact with the slab (8 starts). Another learned potential relaxed the lowest again. DFT relaxed 5 of the proposed structures.", "reaction": "Cl(g) → Cl*", "its_energy_eV": {"covered": {"r²SCAN+rVV10": -2.36, "optB88-vdW": -2.61, "RPBE": -1.76, "signs": "agree"}, "clean": {"rev-vdW-DF2": -3.22, "r²SCAN+rVV10": -3.37, "optB88-vdW": -3.16, "RPBE": -2.75}}, "rise_from_the_clean_face_eV": {"r²SCAN+rVV10": 1.01, "optB88-vdW": 0.55, "RPBE": 0.99, "signs": "agree"}, "in_rev-vdW-DF2": {"bonded": "Cl to 1 Si", "bonded_on_the_clean_face": "Cl to 1 Co and 1 Si", "bonds_to_the_slab_Å": {"Cl1–Si(s)": [2.1]}, "bader_charge_e": -0.7, "work_function_eV": {"the_layer_alone": 5.51, "with_it": 5.61}, "to_the_nearest_spectators_Å": ["Cl1–Cl(l) 3.14", "Cl1–Cl(l) 3.22", "Cl1–Cl(l) 3.37"], "structure_Å": "Cl1 0.00 0.00 1.98; Si(s) -0.84 0.58 0.15; Cl(l) -2.52 1.62 1.01; Cl(l) 2.88 1.41 1.68; Cl(l) -2.82 -1.82 1.66"}, "notes_on_the_results": {"doubts": ["Cl*, with the layer, moves an atom of the slab by about 1.14 Å, so it doesn't simply lie on the face as that was cut."]}, "run_times": ["a search for a fragment's layers with the learned potential PET-MAD (126 atoms): 2,509 s on 16 vCPUs (AMD EPYC).", "anneals by molecular dynamics, and relaxations with a learned potential, and not DFT (119 atoms): 93 s on one shared H100.", "relaxations with a learned potential, and not DFT, 2 runs (119 to 120 atoms): 2 s each on one shared H100.", "rev-vdW-DF2 relaxation of a slab in our DFT code, 10 runs (119 to 120 atoms): 84 to 340 s each on 16 vCPUs (AMD EPYC, Intel Xeon).", "rev-vdW-DF2 single point on a slab in our DFT code, with a search for lower electronic states, 5 runs (119 to 120 atoms): 54 to 1,109 s each on 16 vCPUs (AMD EPYC, Intel Xeon).", "a search for a fragment's poses with the learned potential PET-MAD (109 atoms): 85 s on 16 vCPUs (AMD EPYC).", "a search for a fragment's poses among spectators with the learned potential PET-MAD (120 atoms): 710 s on 16 vCPUs (AMD EPYC).", "r²SCAN+rVV10 single point on a slab in our DFT code, with a search for lower electronic states, 3 runs (119 to 120 atoms): 163 to 612 s each on 16 vCPUs (AMD EPYC, Intel Xeon).", "optB88-vdW single point on a slab in our DFT code, with a search for lower electronic states, 3 runs (119 to 120 atoms): 83 to 122 s each on 16 vCPUs (AMD EPYC, Intel Xeon).", "RPBE single point on a slab in our DFT code, with a search for lower electronic states, 3 runs (119 to 120 atoms): 52 to 63 s each on 16 vCPUs (AMD EPYC, Intel Xeon).", "rev-vdW-DF2 force constants of an adsorbate by finite differences in our DFT code (120 atoms): 134 s on 16 vCPUs (AMD EPYC)."]}